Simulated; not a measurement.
{"formula": "C22H30N2O12", "space_group": "P-1", "property": "spin–orbit splittings at the band edges", "method": {"name": "r²SCAN with spin–orbit coupling", "program": "dft", "known_error": "In our tests on 11 semiconductors with no atom heavier than tellurium, r²SCAN's split-off energies were typically 5% under the measured ones (in Carrier and Wei, arXiv:cond-mat/0403409), while its gaps are usually too narrow, and its spin splittings have had only one test against measurement (Sakano et al., arXiv:1205.3005)."}, "notes": ["The bands, and so the gap, were made self-consistent with spin–orbit coupling, with no atom moved.", "The crystal has an inversion, which with time reversal keeps every level twofold, so no band's spins are split.", "Coordinates of k are in the reciprocal axes of the conventional cell.", "The remaining notes are on the crystal's structure and ground state.", "In a crystal of molecules, the gap in r²SCAN+rVV10 was typically 35 to 45% narrower than by G₀W₀ in our tests."], "structure": {"cell": {"a": 8.152, "b": 8.527, "c": 8.712, "alpha": 88.83, "beta": 87.19, "gamma": 65.42}, "sites": [["C", "2i", 0.0098, 0.1868, 0.3829], ["C", "2i", 0.1448, 0.4992, 0.587], ["C", "2i", 0.1666, 0.3488, 0.4868], ["C", "2i", 0.1798, 0.6672, 0.1501], ["C", "2i", 0.2406, 0.9059, 0.0297], ["C", "2i", 0.2568, 0.7373, 0.0199], ["C", "2i", 0.2858, 0.1572, 0.9185], ["C", "2i", 0.3049, 0.977, 0.9088], ["C", "2i", 0.338, 0.6394, 0.8892], ["C", "2i", 0.3869, 0.8795, 0.7776], ["C", "2i", 0.4029, 0.7105, 0.7676], ["H", "2i", 0.058, 0.6847, 0.4109], ["H", "2i", 0.0355, 0.2116, 0.263], ["H", "2i", 0.1226, 0.0734, 0.4235], ["H", "2i", 0.0971, 0.4847, 0.7034], ["H", "2i", 0.1148, 0.831, 0.6043], ["H", "2i", 0.176, 0.9812, 0.1308], ["H", "2i", 0.1967, 0.356, 0.0533], ["H", "2i", 0.2142, 0.3627, 0.37], ["H", "2i", 0.2607, 0.2293, 0.5375], ["H", "2i", 0.2728, 0.5106, 0.5913], ["H", "2i", 0.3089, 0.7959, 0.3507], ["H", "2i", 0.3491, 0.5086, 0.8796], ["H", "2i", 0.4371, 0.9348, 0.6834], ["H", "2i", 0.4899, 0.8138, 0.3232], ["H", "2i", 0.4623, 0.6885, 0.549], ["O", "2i", 0.1386, 0.7539, 0.2749], ["O", "2i", 0.1552, 0.5337, 0.1333], ["O", "2i", 0.206, 0.2349, 0.0476], ["O", "2i", 0.3383, 0.229, 0.8163], ["O", "2i", 0.3983, 0.8226, 0.4036], ["O", "2i", 0.4767, 0.6125, 0.641], ["N", "2i", 0.0095, 0.663, 0.5235]], "relaxed_in": "r²SCAN+rVV10", "starting_structure": "a measured one from the Crystallography Open Database"}, "values": {"r²SCAN_gap_without_the_coupling_eV": 3.05, "r²SCAN_gap_with_the_coupling_eV": 3.05, "valence_top_at": "zone-boundary point k = (0.5, 0.5, 0.5)", "conduction_bottom_at": "near k = (0.46, 0.42, 0.33)", "valence_spin_splitting_meV": 0, "valence_spin_splitting_coefficient_α_eV_Å": 0, "conduction_spin_splitting_meV": 0, "conduction_spin_splitting_coefficient_α_eV_Å": 0}, "ground_state": {"method": "r²SCAN+rVV10", "program": "dft", "energy_above_hull_meV_per_atom": 146, "magnetic_order": "none"}, "notes_on_the_results": {"notes": ["Without the coupling, neither edge is a threefold level that lies clear of the other bands, so no split-off energy is given.", "The remaining notes are on the crystal's structure and ground state.", "Its volume ends 7% smaller than in the measured structure from which it began. The calculation leaves out thermal and zero-point expansion."]}, "run_times": {"this_property": ["r²SCAN single point, 2 runs (66 atoms): 13 s (3×3×3 k-mesh) and 30 s (72 k-points) on 16 vCPUs (Intel Xeon).", "r²SCAN single point with band energies, 3 runs (66 atoms, 3×3×3 k-mesh): from 18 s (bands at 15 k-points) to 51 s (bands at 106 k-points) on 16 vCPUs (Intel Xeon), summing to 94 s.", "r²SCAN+SOC single point with band energies (66 atoms, 3×3×3 k-mesh, with a search for the band edges over many further k-points): 40 s on 16 vCPUs (Intel Xeon).", "Together these used 47 vCPU-minutes."]}}